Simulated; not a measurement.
{"formula": "KMgSb", "space_group": "P4/nmm", "property": "Seebeck coefficient against doping and temperature", "of": {"carriers": "holes"}, "method": {"name": "Boltzmann equation at a constant relaxation time, on HSE06's bands with spin–orbit coupling, as our own script fitted them to its levels and r²SCAN's", "program": "The DFT code and BoltzTraP2 26.3.1", "known_error": "In our only tests with gaps over 1 eV in r²SCAN, on three oxides and TiCoSb, whose gaps reach 2.2 eV, it fell short of all 14 measured coefficients, typically by a third. Our checks add no k-points between the lines that a note describes, so a value can occasionally be off by several times what they show, above all where many bands cross near an edge, as in a supercell."}, "notes": ["Each mass is that of one parabolic band with as many holes and the same conductivity or Seebeck coefficient.", "While one sign of carrier conducts, the coefficient depends on how the relaxation time changes with energy, and not on its length. The second set of values has scattering in proportion to the density of states, which in doped crystals missed measurements by more, nearly always falling short, and sometimes had the wrong sign.", "The highest power factor is sought among the dopings of 10¹⁷ to 10²¹ per cm³ that give the coefficient the carriers' own sign, and leave the Fermi level within 0.5 eV of the gap.", "Doping only moves the Fermi level in the static crystal's bands, which is crude at 10²¹ per cm³. Phonon drag and polarons are left out, and whether the crystal can be so doped or so heated isn't calculated.", "The remaining notes are on the crystal's structure and ground state.", "The gap in r²SCAN+rVV10 is typically 20 to 30% too narrow, by our tests.", "With spin–orbit coupling a gap in r²SCAN+rVV10 is usually too narrow, so it needn't be nearer the real one than the gap without."], "caution": "Some of these results are doubtful; see the notes after them.", "structure": {"origin_choice": 2, "cell": {"a": 4.798, "c": 8.18}, "sites": [["K", "2c", 0.25, 0.25, 0.353], ["Mg", "2a", 0.75, 0.25, 0], ["Sb", "2c", 0.25, 0.25, 0.7987]], "relaxed_in": "r²SCAN+rVV10", "starting_structure": "a measured one from the Crystallography Open Database"}, "values": {"net_doping_per_cm3": [1e+18, 1e+19, 1e+20, 1e+21], "seebeck_coefficient_microvolt_per_K": {"300 K": [492, 294, 111, 38], "600 K": [581, 383, 197, 74], "900 K": [645, 447, 256, 106]}, "seebeck_coefficient_with_scattering_by_density_of_states_microvolt_per_K": {"300 K": [465, 267, 73, 13], "600 K": [528, 330, 136, 24], "900 K": [578, 380, 186, 43]}, "seebeck_coefficient_by_axis_microvolt_per_K": {"a": {"300 K": [492, 294, 111, 37], "600 K": [580, 383, 196, 72], "900 K": [644, 446, 255, 104]}, "c": {"300 K": [null, null, null, null], "600 K": [null, null, null, 183], "900 K": [null, null, null, 204]}}, "conductivity_over_relaxation_time_1e18_per_ohm_m_s": {"300 K": [0.051, 0.5, 4.4, 26], "600 K": [0.04, 0.4, 3.7, 24], "900 K": [0.033, 0.33, 3.1, 23]}, "conductivity_over_relaxation_time_by_axis_1e18_per_ohm_m_s": {"a": {"300 K": [0.076, 0.75, 6.6, 38], "600 K": [0.06, 0.59, 5.5, 36], "900 K": [0.049, 0.49, 4.6, 34]}, "c": {"300 K": [null, null, null, null], "600 K": [null, null, null, 0.88], "900 K": [null, null, null, 1.0]}}, "undoped_seebeck_coefficient_microvolt_per_K": {"900 K": -424}, "undoped_seebeck_coefficient_with_scattering_by_density_of_states_microvolt_per_K": {"900 K": -789}, "undoped_seebeck_coefficient_by_axis_microvolt_per_K": {"a": {"900 K": -392}, "c": {"900 K": -1056}}, "undoped_conductivity_over_relaxation_time_1e18_per_ohm_m_s": {"900 K": 0.0002}, "undoped_conductivity_over_relaxation_time_by_axis_1e18_per_ohm_m_s": {"a": {"900 K": 0.00029}, "c": {"900 K": 2.9e-05}}, "undoped_carriers_of_each_sign_per_cm3": {"900 K": 1800000000000000.0}, "fermi_level_below_the_valence_band_top_eV": {"300 K": [-0.09, -0.03, 0.06, 0.26], "600 K": [-0.24, -0.12, 0.02, 0.25], "900 K": [-0.41, -0.23, -0.04, 0.22]}, "conductivity_mass_in_electron_masses": {"300 K": [0.55, 0.56, 0.64, 1.1], "600 K": [0.7, 0.71, 0.77, 1.2], "900 K": [0.86, 0.86, 0.91, 1.2]}, "seebeck_mass_in_electron_masses": {"300 K": [0.99, 0.97, 0.88, 1.3], "600 K": [0.98, 0.98, 1.0, 1.3], "900 K": [1.1, 1.1, 1.1, 1.3]}, "highest_power_factor_over_relaxation_time_1e10_W_per_m_K2_s": {"300 K": 6.2, "600 K": 16, "900 K": 27}, "doping_at_that_power_factor_per_cm3": {"300 K": 4e+19, "600 K": 4e+20, "900 K": 5e+20}, "seebeck_coefficient_at_that_power_factor_microvolt_per_K": {"300 K": 169, "600 K": 120, "900 K": 142}, "gap_of_these_bands_eV": 1.68}, "ground_state": {"method": "r²SCAN+rVV10", "program": "dft", "energy_above_hull_meV_per_atom": 0, "magnetic_order": "none"}, "notes_on_the_results": {"notes": ["The bands are r²SCAN's, corrected by a fit to HSE06's own levels at 53 k-points. Near the edges the fit misses a point that is left out of it by about 2 meV, on average.", "The bands have a gap of 1.68 eV, against a gap of 1.56 eV in r²SCAN with spin–orbit coupling.", "Within 0.3 eV of their top, the valence bands have maxima at Z (one valley) and at Γ (one valley, 0.26 eV lower). Valleys with a barrier of under 15 meV between them count as one. Where two bands cross, the interpolation can make the crossing look like a valley.", "The sums count the calculated bands' states within 1.2 eV of the band edges, with BoltzTraP2's limit on the Fermi function's argument (fd._FD_XMAX) set to 60. For the second set, our script finds the mean squared velocity at each energy in bins of 0.005 meV, on up to eight randomly shifted k-meshes.", "BoltzTraP2 interpolated the bands from 289 k-points that symmetry leaves distinct, and misses further points near the edges by about 1 meV. The crystal's lattice planes lie up to 8.2 Å apart, so each k-point near a band edge was put on a line of 12 across the zone, at right angles to those planes. As a check, the sums were repeated with lines of half as many, and with a Fourier series that is smoother from one line to the next, each time with other random shifts. That changes the given tables of Seebeck coefficients and conductivities by 1% or less, with a coefficient's size taken as at least 86 μV/K and at most 500. The values along an axis are null wherever it conducts under 2% as well as the best, since the fit's errors of a few meV can exceed the bands' own dispersion along it.", "The undoped values hang on the gap, and the coefficient above all on the assumption that electrons and holes have the same relaxation time. At 900 K they hold only for a perfect crystal, since a real one's defects can outnumber so few carriers. At 300 and 600 K so few carriers cross the gap that they aren't given.", "The values without an axis are for grains of all orientations side by side. It can conduct under 5% as well along c as it does at best, so the coefficient there is of little use."]}, "run_times": {"this_property": ["r²SCAN single point, 2 runs (6 atoms): 6 s (75 k-points) and 7 s (192 k-points) on 4 vCPUs (AMD EPYC).", "r²SCAN single point with band energies, 2 runs (6 atoms, 75 k-points): 6 s (bands at 12 k-points) and 9 s (bands at 59 k-points) on 4 vCPUs (AMD EPYC).", "r²SCAN+SOC single point with band energies, 4 runs (6 atoms, 75 k-points): from 8 s (bands at 30 k-points) to 11 s (bands at 147 k-points) on 16 vCPUs, summing to 40 s.", "r²SCAN+SOC single point with band energies, 2 runs (6 atoms, 75 k-points): 20 s (bands at 11 k-points) and 37 s (bands at 10 k-points) on 4 vCPUs.", "Gaussian-process model of a hybrid's correction to the bands, 3 runs: 1 s each on 4 vCPUs (AMD EPYC), summing to 3 s.", "HSE06+SOC single point with band energies, 2 runs (6 atoms, 32 k-points, light settings): 72 s (bands at 19 k-points) and 86 s (bands at 24 k-points) on 16 vCPUs (AMD EPYC).", "BoltzTraP2, band interpolation and Boltzmann transport, 3 runs (6 atoms, 8 bands): from 14 s to 19 s (both of those: 289 irreducible k-points) on 4 vCPUs (AMD EPYC), summing to 50 s.", "BoltzTraP2, band interpolation and search for valleys (6 atoms, 8 bands, 148 irreducible k-points): 9 s on 4 vCPUs (AMD EPYC).", "Together these used 63 vCPU-minutes."]}}